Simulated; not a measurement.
{"formula": "Na2Yb2B2TeO10", "space_group": "P2_1/c", "property": "magnetic ground state among collinear orders", "method": {"name": "r²SCAN", "program": "dft", "known_error": "On compounds of Ce, Yb and the actinides in our tests, it told rightly whether a magnet has a net moment or is an antiferromagnet in 29 of 41, and gave moments to 30 of 43 that have no magnetic order."}, "notes": ["The moments are spins alone, and a site's is that within a sphere whose radius is about 0.4 of its atom's shortest bond.", "The values with spin–orbit coupling rest on a further run, with no atom moved and the spins started along c. All the others leave it out.", "r²SCAN binds trivalent Yb too weakly, by about 0.6 eV for each Yb atom beyond its usual error, and divalent YbCl₂ by 0.4, in our tests against measurement. It also puts Yb's filled 4f levels too high, which narrows the gap of a compound of divalent Yb or closes it.", "Beside the open 4f shell of trivalent Ce, Eu or Yb, the gap in r²SCAN usually opens at the 4f levels, and was 4 to 8 times too narrow in our tests on five oxides.", "With spin–orbit coupling a gap in r²SCAN is usually too narrow, so it needn't be nearer the real one than the gap without."], "caution": "Some of these results are doubtful; see the notes after them.", "structure": {"cell": {"a": 6.252, "b": 9.85, "c": 6.671, "beta": 103.67}, "sites": [["Na", "4e", 0.4164, 0.1108, 0.8317], ["Yb", "4e", 0.1252, 0.6662, 0.0236], ["B", "4e", 0.3386, 0.1001, 0.372], ["Te", "2a", 0, 0, 0], ["O", "4e", 0.006, 0.1512, 0.8214], ["O", "4e", 0.1628, 0.6166, 0.3637], ["O", "4e", 0.1982, 0.0612, 0.4906], ["O", "4e", 0.2922, 0.0623, 0.1619], ["O", "4e", 0.4777, 0.6725, 0.0527]], "relaxed_in": "r²SCAN", "starting_structure": "a measured one from the Crystallography Open Database"}, "values": {"magnetic_order": "antiferromagnetic", "kind_of_order_is_decided_in_this_method": true, "net_moment_μB_per_formula_unit": 0.0, "site_moments_μB": {"Yb": [0.94, -0.94]}, "with_spin_orbit": {"sizes_of_spin_moments_μB": {"Yb": 0.87}}, "without_it_on_the_same_k_points": {"sizes_of_spin_moments_μB": {"Yb": 0.94}}, "list_of_orders": [{"order": "spins opposed in all of the Yb–Yb pairs at 3.61 Å, none at 3.72 Å and none at 5.79 Å", "energy_meV_per_magnetic_atom": -1.2}, {"order": "the ground state's order (spins opposed in all of the Yb–Yb pairs at 3.61 Å, none at 3.72 Å and all at 5.79 Å)", "energy_meV_per_magnetic_atom": -1.2}, {"order": "spins opposed in all of the Yb–Yb pairs at 3.61 Å, all at 3.72 Å and all at 5.79 Å", "energy_meV_per_magnetic_atom": -1.0}, {"order": "spins opposed in all of the Yb–Yb pairs at 3.61 Å, half at 3.72 Å and none at 5.79 Å", "energy_meV_per_magnetic_atom": -1.0}, {"order": "parallel spins", "energy_meV_per_magnetic_atom": 0}]}, "ground_state": {"method": "r²SCAN", "program": "dft", "energy_above_hull_meV_per_atom": 0}, "notes_on_the_results": {"notes": ["By their coarse meshes of k-points, the list's energies can be several meV off.", "Spins are opposed in all of the Yb–Yb pairs at 3.61 Å and in none at 3.72 Å. The spins form alternating (100) layers, 1.5 to 4.6 Å apart.", "This is the lowest state found from 14 collinear starts. The list's distances and energies, per Yb, are from rougher runs with fewer k-points, on the structure relaxed from parallel spins. With the full k-points, and relaxed only where that promised a gain, this state lies 0.6 meV per Yb below parallel spins. Relaxing this order promised next to no gain, so its structure is the one to which the parallel start relaxed. The list leaves out further states, from −1.0 up.", "The ground state's band edges weren't searched for again with spin–orbit coupling, so its gap with that may be too wide."]}}